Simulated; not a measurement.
{"formula": "Sc3Rh2Ga4", "space_group": "C2/m", "property": "relaxed structure and formation energy", "method": {"name": "r²SCAN", "program": "dft", "known_error": "On alloys and other crystals with few anions or none in our tests, it missed measured formation enthalpies by 0.05 eV per atom and volumes by 1.5% on average. Its competing phases and elements may have used any of our builds. Put on one zero, their energies agreed within 0.13 meV per atom in nine of ten, but about one magnetic run in fifty ended in another state."}, "notes": ["A learned potential took the relaxation's first steps, and DFT finished it. No distortion of lower symmetry was looked for, except any that an order of spins or orbitals brings, so the crystal may be unstable against one.", "The hull is built from a list of measured and predicted phases of these elements, in the same method. Most of those were relaxed by a learned potential and then loosely by DFT, which in a few left the potential's cell as it was.", "In our tests the cohesive energies of 22 transition metals missed by 0.4 eV per atom on average, and a compound carries its elements' errors in proportion.", "The states at the Fermi level are averaged over about 0.1 eV.", "A label such as Sc1 counts that element's sites, in the structure's order.", "The formation energy is relative to hcp Sc (ferromagnetic in r²SCAN, unlike the real metal; the moments lower that metal by about 40 meV per Sc atom), fcc Rh and α-Ga.", "Our list of phases has no other structure of this formula, so none was compared."], "values": {"formation_energy_eV_per_atom": -0.843, "energy_above_hull_meV_per_atom": 40, "cohesive_energy_eV_per_atom": 4.66, "band_gap_eV": 0.0, "states_at_fermi_level_per_eV_per_atom": 0.5, "unenhanced_sommerfeld_coefficient_mJ_per_K2_per_mol_of_atoms": 1.18, "density_g_per_cm3": 6.74, "volume_Å3_per_atom": 16.97, "magnetic_order": "none", "dimensions_of_bonding": 3, "is_polar": false, "nearest_neighbours_Å": {"Rh–Ga": 2.5, "Sc–Ga": 2.83}, "neighbours": {"Sc1": "8 Ga (4 at 2.83, 2 at 2.97 and 2 at 3.19 Å), 4 Rh at 2.92 Å and 2 Sc at 3.09 Å", "Sc2": "8 Ga (2 at 2.84, 2 at 2.85 and 4 at 3.10 Å), 4 Rh (1 at 2.87, 2 at 2.99 and 1 at 3.00 Å) and 2 Sc at 3.05 and 3.09 Å", "Rh": "5 Ga at 2.50 to 2.94 Å and 6 Sc at 2.87 to 3.00 Å", "Ga1": "3 Rh (2 at 2.51 and 1 at 2.94 Å), 1 Ga at 2.62 Å and 6 Sc at 2.84 to 3.10 Å", "Ga2": "2 Rh at 2.50 and 2.75 Å, 2 Ga at 2.63 Å and 6 Sc at 2.83 to 3.19 Å"}, "shortest_distances_of_other_pairs_Å": {"Rh–Rh": 3.87}, "lowest_mixture_of_other_formulas": [{"formula": "Sc6Rh5Ga7", "space_group": "P6_3/mcm", "share_of_atoms": 0.667, "formation_energy_eV_per_atom": -0.919, "structure_is_by_analogy": true}, {"formula": "Sc3RhGa5", "space_group": "P-62m", "share_of_atoms": 0.333, "formation_energy_eV_per_atom": -0.812, "structure_is_by_analogy": true}], "energy_above_that_mixture_meV_per_atom": 40}, "structure": {"cell": {"a": 9.909, "b": 4.383, "c": 8.067, "beta": 119.31}, "sites": [["Sc", "2a", 0, 0, 0], ["Sc", "4i", 0.333, 0, 0.3383], ["Rh", "4i", 0.3932, 0, 0.725], ["Ga", "4i", 0.0749, 0, 0.4042], ["Ga", "4i", 0.31, 0, 0.9724]], "relaxed_in": "r²SCAN", "before_relaxation": {"source": "a calculated one from the Alexandria database", "space_group": "C2/m", "cell": {"a": 9.957, "b": 4.421, "c": 8.122, "beta": 119.61}, "sites": [["Sc", "2a", 0, 0, 0], ["Sc", "4i", 0.3332, 0, 0.3372], ["Rh", "4i", 0.3926, 0, 0.724], ["Ga", "4i", 0.0738, 0, 0.4034], ["Ga", "4i", 0.3077, 0, 0.9702]]}}, "notes_on_the_results": {"notes": ["The relaxed crystal is itself among the listed phases, one from Alexandria.", "No lower state came from starting with parallel or opposed spins."]}, "run_times": {"relaxation_and_ground_state": ["The learned potential PET-MAD, first guess at the structure, which DFT may not use (9 atoms): 11 s on 4 vCPUs (AMD EPYC).", "r²SCAN single point, 3 runs (9 atoms): from 11 s (240 k-points, light settings) to 13 s (72 k-points, spin-polarised) on 4 vCPUs (AMD EPYC), summing to 36 s.", "r²SCAN single point, 9 runs: from 8 s (9 atoms, 240 k-points, spin-polarised, light settings) to 18 s (18 atoms, 120 k-points, spin-polarised, light settings) on 16 vCPUs (AMD EPYC), summing to 1.9 min.", "r²SCAN relaxation (9 atoms, 240 k-points, 7 steps): 18 s on 16 vCPUs (AMD EPYC).", "r²SCAN single point with band energies (9 atoms, 288 k-points, bands at 414 k-points): 12 s on 16 vCPUs (Intel Xeon).", "Together these used 41 vCPU-minutes."]}}